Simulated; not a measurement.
{"formula": "PtTe", "space_group": "Cmcm", "property": "optical response and colour of a metal", "method": {"name": "r²SCAN", "program": "dft", "known_error": "In our tests on 21 metals, its reflectance near 633 nm missed the measured one by 4 percentage points in the median, but by 19 to 28 in copper, TiN and AuAl₂, and in an earlier test by 38 in VN."}, "notes": ["The spectrum is that of independent particles, without local fields or spin–orbit coupling. The free electrons' damping isn't calculated, but taken as 0.1 eV. The transitions between bands are smeared by 0.1 eV, and their lifetimes, which would smooth peaks and dips, are left out.", "The lowest plasmon is taken as the first energy at which ε₁ rises through zero with an ε₂ under 2, or under 5 if that zero is sharp. The strongest peak of energy loss can lie far higher. Over 8 eV ε₁ often grazes zero, so the plasmon can be many eV wide, and another zero could have counted. Its energy hasn't been tested against measurement."], "structure": {"cell": {"a": 5.385, "b": 7.609, "c": 4.362}, "sites": [["Pt", "4c", 0, 0.1113, 0.25], ["Te", "4c", 0, 0.6932, 0.25]], "relaxed_in": "r²SCAN", "starting_structure": "a calculated one from the Alexandria database"}, "values": {"unscreened_plasma_energy_of_free_electrons_eV": 6.25, "least_unscreened_plasma_energy_over_polarisations_eV": 2.92, "polarisation_of_plasmon_and_onset": "along a", "lowest_plasmon_eV": 17.43, "interband_onset_eV": null, "reflectance_percent": {"450 nm": 52, "550 nm": 52, "633 nm": 58, "650 nm": 59}, "permittivity_at_633_nm": {"ε1": -5.9, "ε2": 13}, "interband_ε2": {"0.5 eV": 48, "0.75 eV": 37, "1 eV": 24, "1.25 eV": 19, "1.5 eV": 17, "2 eV": 12, "3 eV": 10, "5 eV": 9.4}, "plasmonic_quality_−ε1/ε2_at_633_nm": 0.47, "colour_CIELAB": {"L*": 78, "a*": 3, "b*": 2, "C*": 4}, "sunlight_absorbed_by_an_opaque_piece_percent": 38, "daylight_through_a_10_nm_film_percent": 31, "width_of_hyperbolic_range_eV": 0.0, "absorption_of_a_small_sphere_in_water_um2_per_um3": {"400 to 700 nm": 17, "700 to 1350 nm": 5.0}, "mean_interband_ε2_from_800_to_2500_nm": 28}, "ground_state": {"method": "r²SCAN", "program": "dft", "energy_above_hull_meV_per_atom": 109, "magnetic_order": "none"}, "notes_on_the_results": {"notes": ["A reflectance is a flat surface's at normal incidence, and the colour is that of its mirror reflection in daylight. They and ε are means over polarisations. The film is free-standing, and the sunlight is AM1.5G. The sphere is far smaller than the wavelength, and a value for a range is a mean over photon energy.", "The crystal is so anisotropic that the film is calculated from the whole tensor of ε, and not from its mean. The film's value is the daylight that passes through flat grains which are much wider than the wavelength, averaged over all their orientations, for unpolarised light that falls face on. A single crystal 10 nm thick would pass 29 to 35%, depending on its orientation. A film whose grains are far smaller than its thickness would pass 32%, by Bruggeman's effective medium. We haven't tested either model of the grains against a measured film, and grains of a size between them can give a value outside both.", "The free electrons' plasma energy is 6.25 eV (8.7 along a, 2.9 along b and 5.7 along c). The plasmon is given for light polarised along a, where the crystal conducts best. That polarisation's ε₁ first rises through zero at 10.03 eV, but with an ε₂ of 2.5 that is too damped to count as a plasmon. With such a loss a zero counts only if its width is under a fifth of its energy, and this one's width is 3.91 eV. The lowest zero that is sharp, or has little loss, is the plasmon at 17.43 eV.", "For light polarised along a, the ε₂ of the transitions between bands is already over 1 at 0.3 eV, the lowest energy that is looked at, so no onset is given. A clear window, in which it stays under 1 just above the plasmon, is looked for only where the plasmon lies under 5 eV.", "At 633 nm, by axis, ε is −20 + 11i along a, 3.2 + 14i along b and −1.5 + 13i along c. Depending on the polarisation, it reflects 81% along a, 45% along b and 49% along c, a contrast of 37 points by the unrounded values.", "The absorption of a small sphere of it in water has no strong, clear peak between 0.5 and 5 eV, but rises to 54 μm² per μm³ by 5 eV. The sphere's plasmon needs ε₁ near −3.5 and a small ε₂.", "From 0.51 eV to 5.69 eV, ε₁ is negative for one polarisation and positive for another, and that is the widest of several such stretches. But to count as hyperbolic it has to be larger in size than ε₂ in both, and no such range is 0.05 eV wide. Within that stretch it comes nearest at 2.64 eV, where ε is −9.3 + 9.3i along a, 6.2 + 11i along b and 1.4 + 16i along c.", "The remaining notes are on the crystal's structure and ground state.", "The crystal lies 109 meV per atom above another structure of this formula, a measured one (COD 8104022) in space group R-3m."]}, "run_times": {"this_property": ["r²SCAN single point with independent-particle optics (4 atoms, 640 k-points, 320-point k-mesh for the optics, 72 bands, k·p interpolation between the k-points): 56 s on 4 vCPUs (AMD EPYC)."]}}